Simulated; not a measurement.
{"material": "amorphous Ta₀.₇La₀.₃O₁.₆N₀.₄ on GaN", "family": "amorphous insulators on GaN and silicon carbide", "design": {"channel": "GaN", "host": "Ta", "guest": "La", "share": 0.3, "nitrogen": 0.2}, "what": "one cell of amorphous Ta₀.₇La₀.₃O₁.₆N₀.₄", "formula": "La10Ta23N13O53", "method": "Quenched from the melt with the learned potential PET-MAD, which also gave the vibrations, and relaxed with its cell in r²SCAN (our DFT code). The gap with vibrations is from one snapshot, so its difference from the gap at rest is noisy. A gap is at Γ. It passes over one filled level for every 20 anions, and up to as many empty ones that are spread over fewer than ten atoms. The optical permittivity is from r²SCAN in VASP.", "check_against_measurements": {"summary": "Barriers for holes were compared with 18 photoemission values from three groups, mostly of simple oxides on GaN. A change of insulator within one group's values was 0.63 eV off, against 1.03 eV for predicting no change, but among the metal oxides alone it was hardly better than predicting no change. Barriers for electrons failed the same check (1.6 eV off, no better than no change), and oxynitrides, the interface's own dipole and the other properties are unchecked.", "properties": {"barrier for holes": {"bar": "missed, with an error in a change of 0.63 eV, where 0.5 was allowed and predicting no change gives 1.03", "least_change_taken_as_resolved": "0.65 eV"}}, "failed": {"barrier for electrons": "an error in a change of 1.63 eV, against a bar of 0.50 and 1.60 for predicting no change"}}, "known_limit": "Against 12 measured cases on GaN and SiC, ten of this method's conduction edges were within about 0.8 eV, as often high as low. MgO's was about 3 eV too low, and that of an oxide of Al and Ti 1.5 eV too high. So a change in the barrier for electrons between insulators was no better than predicting none.", "caveats": ["By our own rule, a cell is partly crystallised if its cations' strongest Bragg peak is over half a perfect crystal's. Glassy ones have 0.15 to 0.4 of it, and some lie between.", "The hybrid's gaps of these glasses can miss those of real films by about 2 eV either way. Silica's is 9.9 eV against a measured 8.9 (Afanas'ev and Stesmans, 2000), and MgO's barriers on GaN are 2.3 eV for holes and 0.1 for electrons, against a measured 1.2 and 2.8 (Supardan and colleagues, 2019)."], "quench_ps": 14.4, "partly_crystallised": false, "density_g_cm3": 7.142, "optical_permittivity_zz": 4.601, "gap_ev": {"r2scan": 3.228, "hse06": 4.067, "dielectric_dependent_pbe0": 4.561, "dielectric_dependent_pbe0_with_vibrations": 4.239}, "cations": {"La": {"anions_around": 7.3, "median_bond_angstrom": 2.532}, "Ta": {"anions_around": 5.348, "median_bond_angstrom": 1.978}}, "largest_force_left_ev_angstrom": 0.049, "structure_from_learned_potential": {"lattice_angstrom": [[11.512, 0.0, 0.0], [0.0, 11.512, 0.0], [0.0, 0.0, 11.512]], "sites_fractional": [["O", 0.2606, 0.4021, 0.8975], ["O", 0.0696, 0.7221, 0.5356], ["O", 0.9047, 0.1567, 0.0109], ["La", 0.5837, 0.1761, 0.4508], ["La", 0.2542, 0.1483, 0.4757], ["O", 0.8145, 0.2451, 0.7359], ["Ta", 0.8015, 0.4345, 0.4147], ["La", 0.9971, 0.2565, 0.6404], ["O", 0.5292, 0.9278, 0.8949], ["O", 0.2702, 0.5483, 0.4896], ["Ta", 0.9735, 0.0398, 0.3769], ["N", 0.1044, 0.4587, 0.7041], ["O", 0.7826, 0.5973, 0.3699], ["La", 0.9709, 0.6623, 0.6977], ["O", 0.811, 0.3627, 0.0611], ["O", 0.2234, 0.352, 0.1897], ["O", 0.6838, 0.0072, 0.3789], ["Ta", 0.4422, 0.6506, 0.1561], ["O", 0.5533, 0.7541, 0.7265], ["O", 0.3563, 0.7325, 0.8358], ["Ta", 0.1534, 0.0005, 0.7398], ["Ta", 0.6332, 0.6773, 0.3212], ["O", 0.4111, 0.7867, 0.0526], ["N", 0.7822, 0.4423, 0.8448], ["O", 0.7102, 0.8052, 0.2449], ["N", 0.5334, 0.612, 0.4694], ["N", 0.6162, 0.2888, 0.6536], ["O", 0.5129, 0.1169, 0.7784], ["Ta", 0.1759, 0.5243, 0.1825], ["O", 0.1762, 0.1492, 0.6679], ["Ta", 0.7301, 0.9745, 0.2259], ["O", 0.2212, 0.7497, 0.3541], ["La", 0.1696, 0.8125, 0.973], ["O", 0.355, 0.3138, 0.6193], ["La", 0.0033, 0.2823, 0.1751], ["Ta", 0.1882, 0.8198, 0.4944], ["Ta", 0.6203, 0.6653, 0.6073], ["O", 0.4319, 0.0702, 0.521], ["O", 0.5007, 0.3262, 0.1138], ["Ta", 0.7928, 0.7567, 0.0128], ["O", 0.9987, 0.3112, 0.865], ["N", 0.4724, 0.7466, 0.294], ["Ta", 0.6711, 0.1386, 0.7407], ["Ta", 0.7417, 0.4165, 0.6892], ["Ta", 0.4818, 0.372, 0.7132], ["Ta", 0.377, 0.6569, 0.4077], ["O", 0.8041, 0.9117, 0.0682], ["O", 0.6724, 0.7912, 0.504], ["O", 0.0781, 0.451, 0.0532], ["O", 0.0671, 0.1696, 0.3607], ["O", 0.4222, 0.5667, 0.994], ["N", 0.667, 0.033, 0.6113], ["N", 0.8636, 0.4116, 0.5685], ["N", 0.1576, 0.609, 0.8805], ["O", 0.5835, 0.5067, 0.6895], ["O", 0.8794, 0.7664, 0.8734], ["Ta", 0.5054, 0.7753, 0.9134], ["La", 0.4543, 0.946, 0.6673], ["O", 0.2432, 0.9415, 0.6126], ["O", 0.4052, 0.241, 0.3499], ["Ta", 0.9009, 0.9313, 0.796], ["O", 0.6199, 0.0551, 0.1484], ["N", 0.3351, 0.5618, 0.2492], ["N", 0.5945, 0.5836, 0.19], ["O", 0.0114, 0.9499, 0.9354], ["O", 0.0356, 0.8725, 0.1517], ["O", 0.681, 0.2138, 0.9139], ["O", 0.1176, 0.9546, 0.4236], ["O", 0.3604, 0.5122, 0.712], ["O", 0.1536, 0.328, 0.5058], ["O", 0.8891, 0.8808, 0.3962], ["O", 0.3506, 0.7722, 0.5313], ["O", 0.7684, 0.0166, 0.8264], ["O", 0.8698, 0.6604, 0.1109], ["O", 0.1543, 0.6708, 0.1198], ["O", 0.8876, 0.3461, 0.3179], ["O", 0.66, 0.3644, 0.415], ["La", 0.9812, 0.7229, 0.2737], ["Ta", 0.8347, 0.2838, 0.923], ["O", 0.0659, 0.5314, 0.293], ["N", 0.8599, 0.8567, 0.6507], ["O", 0.7676, 0.6051, 0.6444], ["N", 0.6433, 0.6975, 0.9695], ["Ta", 0.1072, 0.4389, 0.8843], ["O", 0.0993, 0.1052, 0.1259], ["Ta", 0.3182, 0.571, 0.8615], ["Ta", 0.9768, 0.0164, 0.0864], ["Ta", 0.2304, 0.4344, 0.5972], ["La", 0.5077, 0.1245, 0.9884], ["N", 0.88, 0.0621, 0.2338], ["O", 0.3543, 0.1405, 0.1228], ["O", 0.2565, 0.9841, 0.859], ["O", 0.0769, 0.8457, 0.7555], ["La", 0.6286, 0.4603, 0.0078], ["O", 0.9892, 0.0598, 0.7378], ["O", 0.8853, 0.0802, 0.5063], ["Ta", 0.3711, 0.2777, 0.1961], ["Ta", 0.7777, 0.9268, 0.5271], ["O", 0.4907, 0.3552, 0.8683]]}, "structure_after_r2scan": {"lattice_angstrom": [[11.394, -0.038, -0.418], [-0.038, 11.532, 0.144], [-0.418, 0.144, 11.662]], "sites_fractional": [["O", 0.2566, 0.4152, 0.9252], ["O", 0.083, 0.7274, 0.5486], ["O", 0.8991, 0.1487, 0.0163], ["La", 0.5814, 0.1722, 0.4376], ["La", 0.2522, 0.1589, 0.46], ["O", 0.8156, 0.2477, 0.7401], ["Ta", 0.7968, 0.4355, 0.4134], ["La", 0.9926, 0.249, 0.6357], ["O", 0.5357, 0.9173, 0.885], ["O", 0.2696, 0.5532, 0.4967], ["Ta", 0.9761, 0.0251, 0.3671], ["N", 0.1047, 0.4324, 0.7075], ["O", 0.78, 0.6005, 0.3733], ["La", 0.9783, 0.6741, 0.7049], ["O", 0.8092, 0.3535, 0.0627], ["O", 0.2117, 0.3531, 0.1869], ["O", 0.6789, 0.0045, 0.3748], ["Ta", 0.4213, 0.649, 0.1504], ["O", 0.5415, 0.7328, 0.7346], ["O", 0.3402, 0.7355, 0.8355], ["Ta", 0.1735, 0.0055, 0.7402], ["Ta", 0.621, 0.6763, 0.3144], ["O", 0.4197, 0.7911, 0.043], ["N", 0.7824, 0.4391, 0.8471], ["O", 0.7068, 0.8044, 0.2526], ["N", 0.5383, 0.6126, 0.4625], ["N", 0.6112, 0.2912, 0.6525], ["O", 0.513, 0.1047, 0.7597], ["Ta", 0.1783, 0.5212, 0.1724], ["O", 0.1791, 0.1411, 0.6463], ["Ta", 0.7191, 0.9752, 0.2227], ["O", 0.2189, 0.7496, 0.3584], ["La", 0.1993, 0.8183, 0.9624], ["O", 0.3474, 0.3162, 0.612], ["La", 0.9891, 0.2821, 0.1826], ["Ta", 0.2036, 0.8206, 0.5], ["Ta", 0.6145, 0.6649, 0.6106], ["O", 0.4273, 0.0659, 0.5049], ["O", 0.4936, 0.3451, 0.1138], ["Ta", 0.803, 0.7633, 0.008], ["O", 0.9974, 0.3044, 0.8811], ["N", 0.46, 0.7448, 0.2816], ["Ta", 0.6713, 0.1405, 0.7371], ["Ta", 0.7398, 0.418, 0.6906], ["Ta", 0.4782, 0.3698, 0.712], ["Ta", 0.3705, 0.6498, 0.4003], ["O", 0.7975, 0.9112, 0.0761], ["O", 0.6573, 0.8117, 0.5412], ["O", 0.0642, 0.4661, 0.0476], ["O", 0.0615, 0.1628, 0.3562], ["O", 0.4395, 0.5765, 0.9757], ["N", 0.6771, 0.0471, 0.6039], ["N", 0.8532, 0.4097, 0.5706], ["N", 0.1381, 0.6082, 0.8579], ["O", 0.5786, 0.5044, 0.6893], ["O", 0.8803, 0.7674, 0.869], ["Ta", 0.5093, 0.7648, 0.9072], ["La", 0.4807, 0.9327, 0.6412], ["O", 0.2604, 0.919, 0.6367], ["O", 0.4008, 0.2298, 0.3255], ["Ta", 0.9172, 0.9348, 0.8072], ["O", 0.6026, 0.0501, 0.1384], ["N", 0.3362, 0.548, 0.2613], ["N", 0.5814, 0.5859, 0.1859], ["O", 0.0094, 0.9228, 0.974], ["O", 0.0124, 0.9055, 0.2332], ["O", 0.6805, 0.2005, 0.9068], ["O", 0.1329, 0.9601, 0.4395], ["O", 0.3518, 0.5071, 0.722], ["O", 0.1368, 0.3338, 0.4977], ["O", 0.8808, 0.8759, 0.4121], ["O", 0.3705, 0.7744, 0.5233], ["O", 0.7816, 0.0166, 0.8226], ["O", 0.8846, 0.6728, 0.1151], ["O", 0.2394, 0.646, 0.0778], ["O", 0.9022, 0.3681, 0.3278], ["O", 0.6593, 0.3561, 0.3904], ["La", 0.9532, 0.721, 0.3036], ["Ta", 0.8311, 0.2804, 0.923], ["O", 0.074, 0.5597, 0.2723], ["N", 0.875, 0.8698, 0.6596], ["O", 0.7653, 0.6052, 0.6476], ["N", 0.6546, 0.6936, 0.9701], ["Ta", 0.0985, 0.4383, 0.8863], ["O", 0.0953, 0.1066, 0.1377], ["Ta", 0.3075, 0.5723, 0.8588], ["Ta", 0.9698, 0.0162, 0.1007], ["Ta", 0.2198, 0.4318, 0.5943], ["La", 0.4924, 0.1125, 0.9642], ["N", 0.8631, 0.0732, 0.2353], ["O", 0.347, 0.152, 0.0895], ["O", 0.2713, 0.0059, 0.8713], ["O", 0.0914, 0.857, 0.7796], ["La", 0.6297, 0.4664, 0.0165], ["O", 0.0133, 0.0658, 0.7654], ["O", 0.8976, 0.0737, 0.5008], ["Ta", 0.3642, 0.2799, 0.175], ["Ta", 0.7837, 0.9369, 0.5329], ["O", 0.4861, 0.3359, 0.8638]]}, "run_times": ["r²SCAN and HSE06 on the channel's crystal in our DFT code (4 atoms): 11 s on 16 vCPUs (Intel Xeon).", "melt, quench and vibrations of the glass with PET-MAD, 6 runs (99 atoms): 1,516 to 1,708 s each on 4 vCPUs (AMD EPYC).", "r²SCAN relaxation of the glass in our DFT code, 6 runs (99 atoms): 224 to 492 s each on 16 vCPUs (AMD EPYC, Intel Xeon).", "levels of the glass in our DFT code, once with HSE06 and twice with dielectric-dependent PBE0, 6 runs (99 atoms): 242 to 679 s each on 16 vCPUs (AMD EPYC, Intel Xeon).", "melt and quench of the insulator on the channel with PET-MAD, 10 runs (275 atoms): 923 to 1,655 s each on 16 vCPUs (AMD EPYC, Intel Xeon).", "r²SCAN relaxation of the stack in our DFT code, 10 runs (365 atoms): 432 to 1,088 s each on 16 vCPUs (Intel Xeon)."]}